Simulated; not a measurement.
{"formula": "TiGa3", "space_group": "I4/mmm", "property": "plasma frequency and Fermi velocity", "method": {"name": "r²SCAN", "program": "The DFT code and BoltzTraP2 26.3.1", "known_error": "In our tests on 28 metals, its plasma frequencies missed the measured ones by 13% in the median and were mostly too high, most of all in the magnets Fe and FeSn, at 1.7 and 2.6 times the measured."}, "notes": ["BoltzTraP2 interpolated the bands from 330 irreducible k-points. The sums over the Fermi surface are at 300 K, without spin–orbit coupling. The plasma frequency is Drude's, unscreened. All electrons are taken to have one mean free path λ, which isn't calculated. Correlations that make electrons heavier are left out."], "values": {"plasma_frequency_eV": 4.83, "rms_fermi_velocity_1e5_m_per_s": 6.49, "resistivity_times_mean_free_path_1e-16_ohm_m2": 14.3, "lowest_plasma_frequency_eV": 4.49, "highest_plasma_frequency_eV": 4.98, "resistivity_times_mean_free_path_along_best_axis_1e-16_ohm_m2": 13.9, "resistivity_times_mean_free_path_along_worst_axis_1e-16_ohm_m2": 15.1}, "structure": {"cell": {"a": 3.761, "c": 8.733}, "sites": [["Ti", "2a", 0, 0, 0], ["Ga", "2b", 0, 0, 0.5], ["Ga", "4d", 0, 0.5, 0.25]], "relaxed_in": "r²SCAN", "starting_structure": "a measured one from the Crystallography Open Database"}, "ground_state": {"method": "r²SCAN", "program": "dft", "energy_above_hull_meV_per_atom": 0, "magnetic_order": "none"}, "notes_on_the_results": {"notes": ["The plasma frequency is 4.98 eV in the ab plane and 4.49 along c, with a root mean square of 4.83.", "The resistivity times λ is 13.9 × 10⁻¹⁶ Ω m² in the ab plane and 15.1 along c, with a harmonic mean of 14.3."]}, "run_times": {"this_property": ["r²SCAN single point with band energies, 3 runs (4 atoms, 864 k-points): from 9 s (bands at 114 k-points) to 12 s (bands at 330 k-points) on 4 vCPUs, summing to 30 s.", "BoltzTraP2, band interpolation and Boltzmann transport, 2 runs (4 atoms, 3 bands): 8 s (114 irreducible k-points) and 10 s (330 irreducible k-points) on 4 vCPUs (Intel Xeon).", "Together these used 3.2 vCPU-minutes."]}}